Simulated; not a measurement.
{"subject": "Segregation of C to the coincidence interface of Mo(110) with two sheets of graphene", "series": ["Guests at the coincidence interface of Mo(110) with two sheets of graphene, in which the guest changes", "C at the interfaces of Mo (bcc), in which the other material or the faces that meet changes"], "method": "Plane-wave PAW r²SCAN+rVV10, at a cutoff of 450 eV, with no spin–orbit coupling, zero-point energy or entropy. The periodic cell has 184 sites and one guest for every 1.12 nm² of the interface, 10.4 Å from its images. Its size is fixed, and its second interface, whose atoms are held, is 13.3 Å away across the Mo. The learned potential PET-MAD proposed forms at the interface from 152 starts. r²SCAN+rVV10 relaxed 7 of those forms, mostly the likeliest to be lowest. The perfect crystal, in a cell of 128 sites, was searched likewise. The starts had the guest both on sites and in holes, and an atom that it replaces goes to the perfect crystal. A guest beside a vacancy wasn't tried, and a large one may lie lower there. Nor was it tried on the sites of the C or inside that, where it may lie lower. Relaxations ran to 0.015 eV/Å, looser than the program's default, on 4 k-points with a Gaussian smearing of 0.25 eV. Each energy is a single point on 28 k-points, at a smearing of 0.15 eV, with a search for lower electronic states, extrapolated to no smearing. In those the program solves a few k-points and interpolates to the rest, which isn't its default, and the search's trials take a coarser mesh. The other cells' meshes are about as dense. The other methods are such single points on r²SCAN+rVV10's lowest structures, scaled to their own volume of Mo: rev-vdW-DF2 (390 eV, lengths × 1.0015) and RPBE+D4 (390 eV, lengths × 0.9959). Neighbours are an element's atoms up to 1.25 times as far as its nearest. A segregation energy is a form's energy less that of the guest's lowest form in the perfect crystal, so a negative one means that the interface binds it. Whether the guest would dissolve or precipitate isn't tested.", "known_errors": "In our tests on 6 cases at interfaces, twice the area moved the lowest segregation energy by 0.04 eV on average (8% of the mean size, and at most 0.11 eV), and the change in the work of separation by 0.07 eV on average (8% of the mean size, and at most 0.18 eV). Harder searches on other potentials found a form over 0.05 eV lower, in the bulk or at the interface, in none of 20 random cases, and on the faces in 4 of 20. None of those tests had a compound wire or SiO2. ", "lab_check": "Too few measurements could be compared to pass or fail our segregation energies at interfaces. Against the only one, a loosely measured enthalpy at Al's interface with Al₂O₃, r²SCAN bound the guest too weakly, by 57% of the measured size.", "clean_interface": {"method": "r²SCAN+rVV10", "surface_cells_of_wire_and_partner": [16, 22], "angle_between_their_shortest_lattice_vectors_deg": 6.2, "wire_strain_percent": 0, "partner_principal_strains_percent": [-0.1, -2.6], "wire_thickness_A": 13.3, "partner_thickness_A": 5.9, "wire_atoms_in_a_full_layer": 16, "wire_atoms_added_at_the_interface": 0, "wires_outer_layers": [{"atoms": 16, "spacing_from_the_partners_first_layer_A": 2.43}], "pairs_across_the_interface": {"Mo-C": {"shortest_A": 2.25, "within_2.76_A": {"pairs_per_nm2": 33.1, "mean_A": 2.51}}}, "work_of_separation_J_m2": 0.99, "work_of_parting_one_layer_within_the_wire_J_m2": 6.68, "found_by": "learned potentials' searches over translations and the number of the wire's atoms, with the lowest forms relaxed in r²SCAN+rVV10. The orientation and termination were chosen, and the interface was kept sharp."}, "doubts": ["Some of these results are doubtful; see the notes after them."], "in_the_perfect_crystal": [{"form": "interstitial", "r²SCAN+rVV10": {"nearest_site_of_the_clean_cell_A": 1.57, "guest_to_neighbours_A": {"Mo": [1.94, 1.94, 2.18, 2.18, 2.18, 2.18]}, "guest_Voronoi_volume_A3": 9.2, "largest_move_of_the_host_A": 0.37, "guest_Bader_charge_e": -1.55, "guest_Hirshfeld_moment_muB": 0.0}, "rev-vdW-DF2": {"guest_Hirshfeld_moment_muB": 0.0}, "RPBE+D4": {"guest_Hirshfeld_moment_muB": 0.0}}, {"form": "in place of Mo", "r²SCAN+rVV10": {"site_without_the_guest": {"neighbours": "14 Mo at a mean 2.90 Å", "Voronoi_volume_A3": 15.5}, "guest_off_that_site_A": 1.29, "guest_to_neighbours_A": {"Mo": [2.12, 2.12, 2.12, 2.12, 2.12]}, "guest_Voronoi_volume_A3": 13.0, "largest_move_of_the_host_A": 0.27, "guest_Bader_charge_e": -1.35, "guest_Hirshfeld_moment_muB": 0.0, "above_the_lowest_eV": 1.46}}], "at_the_interface": [{"form": "interstitial, 2.0 Å from the plane", "such_places_per_nm2": 0.89, "r²SCAN+rVV10": {"nearest_site_of_the_clean_cell_A": 1.24, "guest_to_neighbours_A": {"Mo": [2.02, 2.06, 2.12, 2.15, 2.17, 2.17]}, "guest_Voronoi_volume_A3": 9.7, "largest_move_of_the_host_A": 0.88, "guest_Bader_charge_e": -1.52, "guest_Hirshfeld_moment_muB": 0.0, "segregation_energy_eV": -1.84}, "rev-vdW-DF2": {"guest_Hirshfeld_moment_muB": 0.0}, "RPBE+D4": {"guest_Hirshfeld_moment_muB": 0.0}}, {"form": "interstitial, 2.1 Å from the plane", "such_places_per_nm2": 0.89, "r²SCAN+rVV10": {"nearest_site_of_the_clean_cell_A": 1.29, "guest_to_neighbours_A": {"Mo": [2.02, 2.06, 2.13, 2.14, 2.16, 2.18]}, "guest_Voronoi_volume_A3": 9.6, "largest_move_of_the_host_A": 0.79, "guest_Bader_charge_e": -1.53, "guest_Hirshfeld_moment_muB": 0.0, "segregation_energy_eV": -1.78}}, {"form": "interstitial, 2.0 Å from the plane", "such_places_per_nm2": 0.89, "r²SCAN+rVV10": {"nearest_site_of_the_clean_cell_A": 1.23, "guest_to_neighbours_A": {"Mo": [2.02, 2.06, 2.13, 2.15, 2.17, 2.18]}, "guest_Voronoi_volume_A3": 9.7, "largest_move_of_the_host_A": 0.91, "guest_Bader_charge_e": -1.52, "guest_Hirshfeld_moment_muB": 0.0, "segregation_energy_eV": -1.75}}, {"form": "interstitial, 2.1 Å from the plane", "such_places_per_nm2": 0.89, "r²SCAN+rVV10": {"nearest_site_of_the_clean_cell_A": 1.28, "guest_to_neighbours_A": {"Mo": [2.01, 2.06, 2.13, 2.13, 2.16, 2.17]}, "guest_Voronoi_volume_A3": 9.5, "largest_move_of_the_host_A": 0.77, "guest_Bader_charge_e": -1.53, "guest_Hirshfeld_moment_muB": 0.0, "segregation_energy_eV": -1.68}}, {"form": "interstitial, 2.0 Å from the plane", "such_places_per_nm2": 0.89, "r²SCAN+rVV10": {"nearest_site_of_the_clean_cell_A": 1.24, "guest_to_neighbours_A": {"Mo": [2.03, 2.06, 2.13, 2.15, 2.17, 2.17]}, "guest_Voronoi_volume_A3": 9.7, "largest_move_of_the_host_A": 0.93, "guest_Bader_charge_e": -1.52, "guest_Hirshfeld_moment_muB": 0.0, "segregation_energy_eV": -1.65}}, {"form": "interstitial, 1.0 Å from the plane", "such_places_per_nm2": 0.89, "r²SCAN+rVV10": {"nearest_site_of_the_clean_cell_A": 1.57, "guest_to_neighbours_A": {"Mo": [1.95, 1.96, 2.17, 2.18, 2.27]}, "guest_Voronoi_volume_A3": 10.7, "largest_move_of_the_host_A": 0.43, "guest_Bader_charge_e": -1.4, "guest_Hirshfeld_moment_muB": 0.0, "segregation_energy_eV": -1.25}}], "lowest_form": {"segregation_energy_eV": {"r²SCAN+rVV10": -1.84, "rev-vdW-DF2": -1.76, "RPBE+D4": -1.43}, "agreement": "The methods agree on the sign. In r²SCAN+rVV10, rev-vdW-DF2 and RPBE+D4 the interface binds the guest. They span 0.41 eV, or 22% of the largest."}, "cohesion": {"method": "The cell is parted between its two materials by 13 Å of vacuum, with a dipole correction, and relaxed. The change in the work of separation is the guest's energy on the faces less that in its lowest form at the interface (Rice and Wang's measure), so a positive one strengthens it and a negative one embrittles it. This is ideal brittle parting, with no plasticity, and it matters only as far as the guest gathers there. r²SCAN+rVV10 relaxed 7 of the potential's forms on the faces. The two materials stay joined at the cell's second interface.", "lab_check": "This sort missed its lab check, of the sign of a guest's effect on adhesion. With the guest in the lowest form that counted on either face, r²SCAN (in some cases r²SCAN+rVV10) had the right sign in 12 of 13 cases where it lowers a measured adhesion, and in 6 of 11 where it raises one (3 of 11 before we found values on oxides' faces unsound, and stopped counting them). With the guest kept on the wire's face those were 9 of 13 and 9 of 11. Most of the measurements are loose, and a bare face can be far more reactive than a real one.", "doubts": ["Some of these results are doubtful; see the notes after them."], "with_the_guest_on_the_face_of_the_wire": {"form": "added, 0.4 Å beyond the outermost plane of the face of Mo", "r²SCAN+rVV10": {"guest_to_neighbours_A": {"Mo": [1.98, 1.98, 2.19, 2.19]}, "largest_move_of_the_host_A": 0.38, "guest_Bader_charge_e": -1.41, "guest_Hirshfeld_moment_muB": 0.0, "change_in_work_function_eV": 0.07, "segregation_energy_eV": -1.73}, "rev-vdW-DF2": {"guest_Hirshfeld_moment_muB": 0.0}, "RPBE+D4": {"guest_Hirshfeld_moment_muB": 0.0}, "change_in_work_of_separation_eV_per_guest": {"r²SCAN+rVV10": 0.11, "rev-vdW-DF2": 0.23, "RPBE+D4": 0.0}, "at_this_coverage": {"r²SCAN+rVV10": {"J_m2": 0.02, "percent_of_the_clean_work": 1.6}}, "agreement": "In r²SCAN+rVV10 and rev-vdW-DF2 it raises the work of separation of the interface. In RPBE+D4 the value is within 0.05 eV of zero. They span 0.23 eV, or 100% of the largest."}, "with_the_guest_on_the_face_of_the_other_material": {"form": "added, 1.7 Å beyond the outermost plane of the face of C", "r²SCAN+rVV10": {"guest_to_neighbours_A": {"C": [1.5, 1.5]}, "largest_move_of_the_host_A": 0.44, "guest_Bader_charge_e": -0.07, "guest_Hirshfeld_moment_muB": 0.44, "change_in_work_function_eV": 1.18, "segregation_energy_eV": 4.66}, "rev-vdW-DF2": {"guest_Hirshfeld_moment_muB": 0.34}, "RPBE+D4": {"guest_Hirshfeld_moment_muB": 0.35}, "change_in_work_of_separation_eV_per_guest": {"r²SCAN+rVV10": 6.49, "rev-vdW-DF2": 6.37, "RPBE+D4": 6.12}, "at_this_coverage": {"r²SCAN+rVV10": {"J_m2": 0.93, "percent_of_the_clean_work": 93.9}}, "agreement": "The methods agree on the sign. In r²SCAN+rVV10, rev-vdW-DF2 and RPBE+D4 it raises the work of this parting, which isn't the easiest. They span 0.37 eV, or 6% of the largest."}, "notes_on_the_results": {"doubts": ["The host's moves on the faces count from a stored cell, which moves by up to 0.4 Å with no guest.", "In RPBE+D4, on the faces, the program questioned a state or an energy (dispersion_reference_change).", "In r²SCAN+rVV10, on the faces, the final single point has forces of up to 0.41 eV/Å, so the form may lie somewhat lower."]}}, "structure": {"about": "The lowest form at the interface, relaxed in r²SCAN+rVV10, in Å, from the guest outwards. The interface is normal to z.", "cell": [[1.815, 10.267, 0.0], [-9.982, 5.133, 0.0], [1.536, -0.864, 19.158]], "atoms": "C 0.00 0.00 0.00; Mo 0.94 -0.63 1.67; Mo -1.16 0.84 -1.49; Mo -1.86 -0.58 0.84; Mo -0.13 1.96 0.86; Mo 1.64 0.71 -1.22; Mo -0.11 -1.77 -1.26; Mo -0.99 -3.16 0.87; Mo 2.59 -1.85 -1.28; Mo 2.63 2.01 0.93; C 0.05 0.43 3.53; Mo -2.86 2.03 0.78; C -0.90 1.43 3.20; Mo -2.84 -1.80 -1.35; Mo 0.77 3.30 -1.31; Mo 0.77 -0.54 -3.55; Mo 1.73 -3.16 0.79; C -0.35 -0.91 3.56; Mo 3.56 -0.57 0.89; C -1.71 -1.20 3.21; C 1.43 0.72 3.55; C -2.29 1.13 3.07; C -2.69 -0.21 3.08; Mo -3.80 0.74 -1.34; Mo -1.96 3.34 -1.38; Mo -0.13 2.04 -3.59; Mo -1.97 -0.54 -3.59; C -0.49 2.75 3.11; C 0.62 -1.91 3.71; C 1.84 2.04 3.32; C 2.41 -0.30 3.57; C 0.88 3.05 3.17; C -2.10 -2.55 3.06; C 2.02 -1.62 3.79; Mo 4.39 0.73 -1.32; Mo 0.79 -4.40 -1.31; Mo -4.70 -0.51 0.83; Mo 2.57 2.02 -3.54; Mo -1.04 -3.10 -3.55; Mo -1.05 4.64 0.77; C 0.24 -3.25 3.58; Mo -3.74 -3.05 0.77; C -1.11 -3.53 3.20; Mo 1.66 4.56 0.86; C -3.28 2.12 3.04; Mo -1.91 -4.36 -1.35; Mo 3.49 3.29 -1.29; C 3.76 0.00 3.26; Mo 1.67 -3.09 -3.54; Mo 3.48 -0.53 -3.54; C -1.48 3.76 2.97; Mo -2.90 2.06 -3.61; C -4.09 -0.51 3.06; C 3.20 2.36 3.27; C -2.87 3.46 2.92; C 4.15 1.35 3.12; C -3.49 -2.85 3.00; C 2.99 -2.62 3.73; Mo 4.40 -3.11 0.90; C 1.29 4.39 3.19; C -4.48 -1.84 2.97; C 1.21 -4.24 3.70; Mo 5.35 1.99 0.82; C 4.73 -0.99 3.16; Mo 3.49 -4.42 -1.33; Mo -4.69 3.30 -1.35; Mo -4.68 -0.53 -3.57; Mo -1.04 4.60 -3.58; Mo -1.06 0.76 -5.79; C -4.67 1.82 3.19; C 4.33 -2.32 3.36; Mo -3.73 4.59 0.78; C -1.08 5.08 3.01; Mo -5.59 -1.82 -1.36; C 2.59 -3.95 3.77; Mo 1.69 4.59 -3.55; Mo -3.77 -3.10 -3.58; Mo -0.14 -1.82 -5.78; Mo 1.68 0.74 -5.78; C 3.60 3.70 3.39; C 0.31 5.39 3.03; Mo 2.57 -5.72 0.85; Mo 4.38 -3.10 -3.56; C 5.53 1.67 3.07; C 0.82 -5.56 3.44; Mo 2.58 -1.82 -5.78; C -3.87 4.46 3.02; Mo -2.85 5.89 -1.39; Mo 5.29 2.03 -3.56; Mo 0.77 3.31 -5.79; Mo -2.87 -1.82 -5.80; C 0.04 1.76 6.56; C 0.61 -0.58 6.75; C -1.33 1.45 6.52; C -1.74 0.11 6.60; C -0.77 -0.90 6.75; C 1.01 0.75 6.75; Mo -3.78 4.60 -3.57; Mo -1.97 3.32 -5.80; Mo -3.79 0.75 -5.81; C 3.55 -4.94 3.53; C -2.07 6.08 2.91; C -1.18 -2.24 6.60; C 0.43 3.08 6.45; C -3.09 -0.22 6.47; Mo 2.57 -5.68 -3.56; C -2.52 -2.54 6.24; C 1.60 -1.59 6.86; C -2.29 2.47 6.41; C -3.48 -1.53 6.21; Mo 0.76 -4.38 -5.77; Mo 4.39 0.75 -5.78; C 2.40 1.04 6.82; C -3.47 5.79 2.92; C -0.52 4.08 6.17; C -1.90 3.78 6.13; C -0.19 -3.23 6.73; C 4.90 -4.65 3.23; C 1.20 -2.92 6.79; Mo 3.49 3.31 -5.79; Mo -1.96 -4.39 -5.79; C 3.40 0.04 6.76; C 3.00 -1.29 6.86; C 2.80 2.38 6.73; C 1.81 3.37 6.65; C -2.90 -3.86 6.02; C -4.05 0.80 6.57; C 3.15 -6.26 3.36; C -3.64 2.14 6.58; C -0.59 -4.57 6.56; Mo 0.76 -0.54 -7.97; Mo 3.48 -4.39 -5.79; C -4.85 -1.83 6.21; C 3.99 -2.30 6.75; Mo -4.69 3.32 -5.81; C 4.79 0.35 6.64; C 2.20 -3.92 6.88; C -0.13 5.41 6.19; Mo -0.15 2.03 -7.99; Mo -5.59 -1.82 -5.80; Mo -1.98 -0.54 -8.01; C -2.87 4.79 6.15; C 4.21 2.67 6.66; C 5.19 1.69 6.49; C 3.60 -3.63 6.79; Mo -1.07 -3.12 -8.00; Mo 2.60 2.04 -8.01; C 0.40 -5.55 6.68; Mo 1.67 -3.11 -7.98; C 5.77 -0.64 6.52; Mo -2.87 5.88 -5.80; C 1.80 -5.26 6.77; Mo 3.51 -0.53 -8.02; Mo -2.87 2.04 -8.05; C 5.37 -1.98 6.70; C 4.10 -7.27 3.08; C -2.48 6.11 5.98; Mo 0.51 -0.15 9.01; Mo -2.23 -0.13 8.93; Mo -0.43 2.43 8.93; C 4.57 -4.64 6.60; Mo -1.05 4.59 -8.02; Mo -4.70 -0.54 -8.04; Mo 1.67 4.59 -8.01; Mo -3.79 -3.12 -8.03; Mo -1.35 -2.66 8.95; Mo 1.39 -2.72 9.04; Mo 3.20 -0.10 9.02; C 2.79 -6.26 6.69; Mo 2.29 2.46 9.00; C 4.17 -5.97 6.50; Mo -3.16 2.46 8.91; Mo -3.76 4.60 -8.05; Mo -5.59 2.03 -8.05; C -3.44 7.11 6.15; Mo 2.57 -5.67 -8.01; Mo -4.05 -2.68 9.00; Mo 4.08 -2.66 9.01; Mo -1.33 5.02 9.00; Mo -0.46 -5.23 8.97; Mo 5.04 2.43 8.95; Mo 2.30 -5.28 9.01; Mo 5.94 -0.14 8.93; Mo 5.02 -5.23 8.94; Mo -4.68 7.18 -8.04"}, "notes_on_the_results": {"doubts": ["In RPBE+D4, at the interface, the program questioned a state or an energy (dispersion_reference_change)."]}, "run_times": ["r²SCAN+rVV10 stresses of the perfect crystal, for its lattice, in the DFT code (1 atoms): 11 s on 16 vCPUs (AMD EPYC).", "relaxations with the learned potential PET-MAD, which propose the guest's sites, 4 runs (128 to 184 atoms): 76 to 804 s each on 16 vCPUs (AMD EPYC, Intel Xeon).", "r²SCAN+rVV10 relaxation, 4 runs (128 to 184 atoms): 210 to 886 s each on 8 vCPUs (Intel Xeon).", "r²SCAN+rVV10 single point, with a search for lower electronic states, in the DFT code (128 atoms): 28 s on one H200.", "r²SCAN+rVV10 single point, with a search for lower electronic states, in the DFT code, 2 runs (128 to 129 atoms): 324 to 464 s each on 16 vCPUs (AMD EPYC).", "rev-vdW-DF2 stresses of the perfect crystal, for its lattice, in the DFT code (1 atoms): 12 s on 16 vCPUs (AMD EPYC).", "rev-vdW-DF2 single point, with a search for lower electronic states, in the DFT code, 2 runs (128 to 129 atoms): 139 to 175 s each on 16 vCPUs (AMD EPYC, Intel Xeon).", "RPBE+D4 stresses of the perfect crystal, for its lattice, in the DFT code (1 atoms): 9 s on 16 vCPUs (AMD EPYC).", "RPBE+D4 single point, with a search for lower electronic states, in the DFT code, 2 runs (128 to 129 atoms): 310 to 370 s each on 16 vCPUs (AMD EPYC, Intel Xeon).", "r²SCAN+rVV10 relaxation, 27 runs (184 to 185 atoms): 14 to 82 s each on one H100.", "r²SCAN+rVV10 single point, with a search for lower electronic states, in the DFT code, 11 runs (184 to 185 atoms): 33 to 83 s each on one H100.", "rev-vdW-DF2 single point, with a search for lower electronic states, in the DFT code, 6 runs (184 to 185 atoms): 23 to 53 s each on one H100.", "RPBE+D4 single point, with a search for lower electronic states, in the DFT code, 6 runs (184 to 185 atoms): 22 to 38 s each on one H100."]}